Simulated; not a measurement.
{"formula": "Na2Rh2ZrO6", "space_group": "C2/m", "property": "refractive index and optical absorption", "method": {"name": "r²SCAN by independent particles, moved to HSE06's gap, without excitons, local fields, phonons or spin–orbit coupling", "program": "dft", "known_error": "In our tests on 54 crystals with direct gaps over 1.2 eV, it missed the refractive index measured below the gap by 3% on average, while Abbe numbers were about a quarter too high, and absorption near the edge was often only half the measured."}, "notes": ["If this gap lies between the filled and the empty d levels of Rh, excitations within that shell can absorb light far below it.", "The onsets share the error of HSE06's gap. In our tests on 13 compounds of Ru, Rh or Os without moments, to which it gave under 2.3 eV, HSE06's gap was always wider than the measured one, by 0.35 eV on average.", "Coordinates of k are in the reciprocal axes of the conventional cell.", "The remaining notes are on the crystal's structure and ground state.", "In our tests on compounds of Rh, Ir, Pd, Pt or Au with oxygen or a halogen, the gap in r²SCAN was typically 30 to 50% narrower than HSE06's, which may itself be too wide."], "values": {"refractive_index_at_long_wavelengths": 2.14, "electronic_permittivity": 4.57, "refractive_index_at_589_nm": 2.21, "refractive_index_at_589_nm_by_polarisation": {"perpendicular to the ab plane": 1.99, "along b": 2.3, "along a": 2.32}, "birefringence_at_long_wavelengths": 0.285, "birefringence_at_589_nm": 0.327, "abbe_number": 21, "onset_of_direct_absorption_at_1_per_μm_eV": 3.64, "onset_above_band_gap_eV": 0.12, "onset_of_direct_absorption_at_10_per_μm_eV": 4.13, "direct_absorption_at_589_nm_per_μm": 0, "efficiency_of_an_ideal_solar_cell_0.5_μm_thick_by_direct_absorption_percent": 0.7}, "structure": {"cell": {"a": 5.239, "b": 9.29, "c": 5.856, "beta": 109.57}, "sites": [["Na", "4g", 0, 0.1721, 0], ["Rh", "4h", 0, 0.3351, 0.5], ["Zr", "2c", 0, 0, 0.5], ["O", "4i", 0.2615, 0, 0.2946], ["O", "8j", 0.2389, 0.1726, 0.6998]], "relaxed_in": "r²SCAN", "starting_structure": "a calculated one from the Alexandria database"}, "ground_state": {"method": "r²SCAN", "program": "dft", "energy_above_hull_meV_per_atom": 74, "magnetic_order": "none"}, "notes_on_the_results": {"notes": ["Every transition is moved up by 1.58 eV, which makes the least direct gap 3.63 eV, as in HSE06. The band gap in HSE06 is 3.52 eV, and without phonons nothing is absorbed between the two.", "The transition across r²SCAN's least direct gap, at a point near k = (0.24, 1, 0.31), is weak: its Kane energy 2|p|²/m is 0.04 eV, as a mean over polarisations. The first transition at that point whose mean Kane energy is 1 eV or more lies 2.65 eV higher.", "The polarisations' onsets lie close together: their spread, from where one reaches 1 per μm to where all do, is 0.03 eV.", "Up to 11 eV, the mean ε₂, smoothed by 0.1 eV, has 5 peaks, of which the lowest in energy and the most prominent are 3.1 at 4.6 eV, 8.4 at 6.9 eV, 5.6 at 8.4 eV and 3.4 at 9.8 eV."]}, "run_times": {"this_property": ["HSE06 single point with band energies (11 atoms, 80 k-points, bands at 8 k-points): 8 s on 16 vCPUs (AMD EPYC).", "r²SCAN single point with independent-particle optics (11 atoms, 120 k-points, 60-point k-mesh for the optics, 96 bands, k·p interpolation between the k-points): 87 s on 4 vCPUs (Intel Xeon).", "r²SCAN single point with independent-particle optics (11 atoms, 120 k-points, 1 k-point for the optics, 31 empty bands): 21 s on 4 vCPUs (Intel Xeon).", "Together these used 9.3 vCPU-minutes."]}}